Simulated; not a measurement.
{"formula": "Sc5Ge2Te2", "space_group": "Cmce", "property": "barrier to an atom's migration", "of": {"atom": "Sc", "mechanism": "interstitial", "path": "the easiest"}, "method": {"name": "r²SCAN in a supercell, on paths from nudged elastic bands in the learned potential PET-OMat", "program": "The DFT code, with UPET 0.3.1 and ASE 3.30 for the paths", "known_error": ""}, "notes": ["The barrier is the least energy, above the lowest form of one isolated interstitial, at which the hops that were found join into an endless path. The energy to make the interstitial, its binding to other defects, and zero-point motion are left out.", "The supercell has 72 atoms and repeats every 10.5 Å, with the crystal's lattice held. The interstitial is neutral, since the crystal is a metal.", "The potential's own figures, the hops' lengths and the size corrections come from structures that the learned potential PET-OMat relaxed and DFT didn't. The potential was trained on PBE.", "Each energy has its own size correction, for the strain between the defect and its periodic copies, which the potential finds in a cell of 288 atoms.", "The limiting hop is that of DFT's path, and needn't be the one that sets the potential's own barrier.", "For such a defect a potential can be much farther from DFT than for a simple ion in a salt. PET-OMat takes no spins as input, and learned mostly from parallel ones.", "The search follows a limited number of forms and hops, and can miss a lower path.", "Fixed settings of the search for hops, unless a run says otherwise: BFGS relaxes the defect's forms to 0.015 eV/Å or for 150 steps, whichever comes first. Each hop is first relaxed halfway along, in up to 5 of the roomiest ways past the atoms in between. Only hops that may bear on a barrier, and a few more, get a band, by one of those ways. Another way gets one only if its middle lies below that band's top, so a lower way can be missed. A band starts with 5 to 9 images between its ends, and has springs of 1 eV/Å² and the improved tangent. FIRE moves it to 0.3 eV/Å or for 25 steps, and then, with its top image climbing and looser limits for the others, to 0.04 eV/Å or for 80 steps. A band that passes a resting place is split there. A top image that hasn't settled is then moved on its own, by BFGS. A hop is given up if its ends relax to other places, if over 0.12 eV/Å is left on its top image, or if an atom jumps over 2.2 Å between images. In a larger cell BFGS relaxes each form and saddle to 0.01 eV/Å or for 110 steps, with a saddle kept from moving along its unstable mode, or along its band if none is found. It counts as lost there if its fastest atom's distance to one of its 4 nearest neighbours changes by over 0.3 Å. Any band still running 120 minutes into the search is stopped, and so is any relaxation at 180 minutes.", "Fixed settings of the denser bands in PET-OMat: up to 12 hops that still have no saddle, and may decide the easiest path or the barrier that was asked for, get such bands from two starts, and keep the lower. Those have 7 to 35 images between their ends, whatever number the run has set, and springs of 5 eV/Å². FIRE moves them whole for up to 250 steps, and only then do their top images climb, by BFGS. They are given up 220 minutes into the search, and in this potential the search's other two limits on time are 180 minutes longer than usual.", "Fixed settings of DFT's correction of a hop: it takes up to 10 quasi-Newton steps, which start from the potential's force constants and move no atom over 0.2 Å. They end once the next is predicted to change the energy by under 0.02 eV, or 0.06 after the last that is allowed, and that change is added. A saddle whose first forces reach 0.15 eV/Å (rms) is also tested by a step off it, if any step is left.", "The values leave out spin–orbit coupling."], "caution": "The crystal's structure or ground state is in some doubt; see the notes after the results.", "structure": {"cell": {"a": 14.33, "b": 7.437, "c": 7.418}, "sites": [["Sc", "4a", 0, 0, 0], ["Sc", "16g", 0.123, 0.1594, 0.3377], ["Ge", "8f", 0, 0.1407, 0.6386], ["Te", "8d", 0.2052, 0, 0]], "relaxed_in": "r²SCAN", "starting_structure": "a calculated one from the Alexandria database"}, "values": {"barrier_eV": 0.61, "path_crosses_the_crystal": "along c", "hops_calculated_in_DFT": [{"between": "two like interstitial sites", "atoms_move_by_Å": [3.07, 2.99], "saddle_above_the_lowest_form_eV": 0.61}, {"between": "two like interstitial sites", "length_Å": 4.13, "direction": "in the bc plane", "saddle_above_the_lowest_form_eV": 0.62}, {"between": "two like interstitial sites", "atoms_move_by_Å": [4.16, 1.87], "saddle_above_the_lowest_form_eV": 0.62}, {"between": "two like interstitial sites", "length_Å": 4.69, "saddle_above_the_lowest_form_eV": 0.62}, {"between": "two like interstitial sites", "atoms_move_by_Å": [3.07, 1.87], "saddle_above_the_lowest_form_eV": 0.62}, {"between": "two like interstitial sites", "length_Å": 4.69, "direction": "in the bc plane", "saddle_above_the_lowest_form_eV": 0.67}, {"between": "two like interstitial sites", "atoms_move_by_Å": [2.99, 2.63], "saddle_above_the_lowest_form_eV": 0.81}], "neighbours_of_the_atom_that_moves_farthest": {"at_the_limiting_saddle": "2 Ge at 2.48 to 2.80 Å and 2 Te at 2.79 to 3.15 Å", "nearest_other_atom_there": "Sc at 2.88 Å", "nearest_Ge_there_had_they_not_moved": "1.88 to 2.88 Å", "nearest_Ge_when_it_is_on_its_lattice_site": "3 at 2.74 to 2.85 Å"}, "size_correction_in_the_barrier_eV": -0.11, "by_the_learned_potential_alone": {"barrier_eV": 0.75, "energies_along_the_limiting_hop_without_size_correction_eV": [0.0, 0.11, 0.21, 0.14, 0.0, 0.58, 0.87, 0.35, 0.01, 0.46, 0.84, 0.45, 0.0], "limiting_hop_bows_by_Å": 2.1}}, "ground_state": {"method": "r²SCAN", "program": "dft", "energy_above_hull_meV_per_atom": 30, "magnetic_order": "ferromagnetic", "kind_of_order_is_decided_in_this_method": false}, "notes_on_the_results": {"notes": ["As the potential relaxes it, without DFT, the interstitial is at (0.19, 0.34, 0.23), with 1 Ge at 2.74 Å, 3 Te at 2.75 to 3.00 Å and 2 Sc at 2.46 to 2.82 Å.", "The path also needs 1 other kind of hop, with a lower saddle, which this calculation left to the potential. As the potential relaxes it, the path of the 0.61 eV hop bows 2.1 Å, so there may be other ways between its ends, which weren't followed.", "In the potential, and before any correction for the cell's size, the limiting hop has a resting place on the way, 0.86 eV below the saddle.", "The supercell's net moment is 12.6 μB with the interstitial at rest, and 14.9 at the saddle, where the moving Sc has 0.4. Each was started from one pattern of spins, and other states of the spins or orbitals, which weren't searched, could shift the barrier.", "On the potential's interstitial and saddle, r²SCAN found forces of 0.10 eV/Å (rms). Relaxing them in r²SCAN moved atoms by up to 0.20 Å. That took 1 step for the interstitial and 1 step for the saddle.", "Of 40 candidate hops, the potential has a finished band for 33. The search dropped 1 of the 40 beforehand, for lying over about 5 eV halfway or for sliding to another resting place. With no correction for the cell's size, it has the limiting hop's top at 0.87 eV. The lowest hops that this calculation left to the potential are one of 1.64 Å along ⟨201⟩, with its top at 0.22 eV; one in which 2 atoms move together, by 2.63 and 1.87 Å, at 0.84 eV; one in which 2 atoms move together, by 3.63 and 2.99 Å, at 0.84 eV. Those with no finished band include one in which 2 atoms move, by 3.63 and 3.63 Å, whose roughly relaxed middle lies at 2.70 eV.", "By the potential alone, on structures that it relaxed and with its size corrections, joining hops into one network in the bc plane takes no more than its own easiest path. As the potential relaxes it, the path of that network's highest hop bows 2.2 Å, so there may be other ways between its ends, which weren't followed.", "Joining hops into one network in all three directions takes 1.36 eV, by a calculation that rests partly on structures which only the potential relaxed.", "In the supercell the potential has 0.84 eV for the saddle that limits its own easiest path, and on the same structures, with no atom moved, a second potential, MACE-MPA-0, has 0.76 eV.", "The remaining notes are on the crystal's structure and ground state.", "The magnetic order is undecided, since the lowest states are too close to rank with confidence. DFT often gives a metal weak moments that the real one lacks, so this one's may not be real."]}, "run_times": {"this_property": ["The learned potential PET-OMat, relaxations and nudged elastic bands for an interstitial's hops, then single points of the smaller cell in MACE-MPA-0 (73 atoms, at least 33 paths, minima and saddles relaxed again with 289 atoms): 2.3 h on 16 vCPUs (AMD EPYC).", "The learned potential PET-OMat, finite-difference Hessian to precondition DFT's steps, 8 runs (73 atoms): 28 to 46 s each on 4 vCPUs, summing to 5.2 min.", "r²SCAN single point, 17 runs (73 atoms, 32 k-points, spin-polarised): 6.5 to 14 min each on 16 vCPUs, summing to 2.8 h.", "Together these used 83 vCPU-hours."]}}